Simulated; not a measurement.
{"formula": "LaScGaAl", "space_group": "F-43m", "property": "orbital make-up of the electronic states", "method": {"name": "r²SCAN, with Löwdin's projections of the states", "program": "our DFT code", "known_error": "In our tests on 61 crystals, our DFT code and VASP agreed within 0.05 eV on a centre and 1 point on a share nine times in ten, but another choice of orbitals often changes a share by 10 to 60% of itself, and typically moves a centre by 0.1 eV, or by 0.3 for an early metal's d and 0.7 for a metal's p."}, "notes": ["Our DFT code projects the states on free atoms' orbitals, made orthogonal by Löwdin's method, and our own script averages over energy, so counts and shares are approximate.", "A shell's centre is the mean energy of the middle 80% of its filled states, over all its element's atoms, and its marks are the means around their 10% and 90% points. Its count includes its share of the bonds, so a formally empty shell has one too.", "Energies are from the Fermi level, and states are counted down to −12 eV, or −17 for La 5d, Sc 3d, Ga 4s, Ga 4p and Al 3p. A shell may have gaps between its marks, so its centre is a mean and needn't be a level. Weight in a distant band can pull a mark far out, and the centre too.", "Densities of states are of both spins, and are converged to about 5%, except beside narrow peaks and in dips. Those at the Fermi level are averaged over about 0.1 eV, so beside a steep edge they take in its tail.", "The rest of the states lies in shells that aren't named, such as most elements' outer s, or in no orbital, as between the atoms. Most metals' empty p shells aren't projected on, so their neighbours' counts and shares take in part of that weight.", "The d shells of La and Sc are wide enough to take in part of the neighbours' states, so their weight in the filled states and at the Fermi level can be too high.", "The f shell of La is empty in the free atom, so its count is mixed in from other states, and its weight in the filled states and at the Fermi level depends much on the projection."], "values": {"filled_shells": {"La 5d": {"electrons_per_atom": 2.6, "centre_eV": -2.4, "lower_mark_eV": -5.6, "upper_mark_eV": -0.5}, "La 4f": {"electrons_per_atom": 0.2, "centre_eV": -1.07, "lower_mark_eV": -3.0, "upper_mark_eV": -0.2}, "Sc 3d": {"electrons_per_atom": 1.7, "centre_eV": -1.46, "lower_mark_eV": -4.9, "upper_mark_eV": -0.3}, "Ga 4s": {"electrons_per_atom": 1.2, "centre_eV": -6.16, "lower_mark_eV": -7.1, "upper_mark_eV": -3.5}, "Ga 4p": {"electrons_per_atom": 2.1, "centre_eV": -2.13, "lower_mark_eV": -5.7, "upper_mark_eV": -0.7}, "Al 3p": {"electrons_per_atom": 2.1, "centre_eV": -2.0, "lower_mark_eV": -6.4, "upper_mark_eV": -0.6}}, "states_at_the_fermi_level_per_eV_per_atom": 0.41, "mean_states_per_eV_per_atom_in_ranges_from_the_fermi_level": {"−1.5 to 0 eV": 0.62, "−0.3 to 0 eV": 0.46, "0 to 0.3 eV": 0.4, "0 to 1.5 eV": 1.08}, "shares_at_the_fermi_level_percent": {"Sc 3d": 34, "La 5d": 21, "Al 3p": 14, "Ga 4p": 11, "La 4f": 6, "Ga 4s": 4, "the rest": 9}, "states_at_the_fermi_level_per_eV_per_atom_of_its_element": {"La 5d": 0.35, "La 4f": 0.1, "Sc 3d": 0.56, "Ga 4s": 0.062, "Ga 4p": 0.18, "Al 3p": 0.24}}, "structure": {"cell": {"a": 7.177}, "sites": [["La", "4a", 0, 0, 0], ["Sc", "4b", 0.5, 0.5, 0.5], ["Ga", "4c", 0.25, 0.25, 0.25], ["Al", "4d", 0.75, 0.75, 0.75]], "relaxed_in": "r²SCAN", "starting_structure": "a calculated one from the Alexandria database"}, "ground_state": {"method": "r²SCAN", "program": "our DFT code", "energy_above_hull_meV_per_atom": 134, "magnetic_order": "none"}, "notes_on_the_results": {"notes": ["Within 1.5 eV of the Fermi level the density of states, per eV and atom and averaged over about 0.1 eV, is highest (2.68) at +0.95 eV. It stays above half of that from +0.68 to +1.08 eV. Within 1.5 eV of the Fermi level it is lowest (0.36) at +0.30 eV."]}, "run_times": {"this_property": ["Our DFT code, r²SCAN single point with density of states (4 atoms, 9×9×9 k-mesh, 16×16×16 k-mesh for the density of states): 21 s on 4 vCPUs (Intel Xeon)."]}}